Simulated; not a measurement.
{"formula": "TaNbWRu", "space_group": "F-43m", "property": "plasma frequency and Fermi velocity", "method": {"name": "r²SCAN", "program": "The DFT code and BoltzTraP2 26.3.1", "known_error": "In our tests on 28 metals, its plasma frequencies missed the measured ones by 13% in the median and were mostly too high, most of all in the magnets Fe and FeSn, at 1.7 and 2.6 times the measured."}, "notes": ["BoltzTraP2 interpolated the bands from 1661 irreducible k-points. The sums over the Fermi surface are at 300 K, without spin–orbit coupling. The plasma frequency is Drude's, unscreened. All electrons are taken to have one mean free path λ, which isn't calculated. Correlations that make electrons heavier are left out."], "values": {"plasma_frequency_eV": 3.97, "rms_fermi_velocity_1e5_m_per_s": 6.12, "resistivity_times_mean_free_path_1e-16_ohm_m2": 20.3}, "structure": {"cell": {"a": 6.383}, "sites": [["Ta", "4a", 0, 0, 0], ["Nb", "4b", 0.5, 0.5, 0.5], ["W", "4c", 0.25, 0.25, 0.25], ["Ru", "4d", 0.75, 0.75, 0.75]], "relaxed_in": "r²SCAN", "starting_structure": "a calculated one from the Alexandria database"}, "ground_state": {"method": "r²SCAN", "program": "dft", "energy_above_hull_meV_per_atom": 11, "magnetic_order": "none"}, "notes_on_the_results": {"notes": ["On their own k-mesh, these sums have 0.26 states per eV and atom at the Fermi level."]}, "run_times": {"this_property": ["r²SCAN single point with band energies, 8 runs (4 atoms, 9×9×9 k-mesh): from 7 s (bands at 47 k-points) to 27 s (bands at 320 k-points) on 4 vCPUs, summing to 2.5 min.", "r²SCAN single point with band energies (4 atoms, 9×9×9 k-mesh, bands at 1,661 k-points): 8 s on 16 vCPUs (AMD EPYC).", "BoltzTraP2, band interpolation and Boltzmann transport, 5 runs (4 atoms, 4 bands): from 9 s (120 irreducible k-points) to 49 s (1,661 irreducible k-points) on 4 vCPUs (AMD EPYC), summing to 97 s.", "Together these used 18 vCPU-minutes."]}}